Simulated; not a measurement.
{"reaction": "AsMe2(SiMe3) → AsMe2 + SiMe3", "what": "Loss of SiMe3 from dimethyl(trimethylsilyl)arsine as a radical, in the gas", "ligands": {"Me": "methyl", "SiMe3": "trimethylsilyl"}, "about": "Each species is calculated as one uncharged molecule in vacuum, in its lowest form found, whatever its form in a real solid, liquid or vapour. Molecules are chosen to fill series, and some have never been made.", "series": ["Loss of SiMe3 from MMe2(SiMe3) as a radical, in the gas", "Loss of X from AsMe2X as a radical, in the gas", "Loss of SiMe3 from As(SiMe3)Z2 as a radical, in the gas"], "method": {"program": "The DFT code, in Gaussian basis sets, with all electrons and scalar relativity (X2C).", "structures": "Shapes, conformers and spins were searched with the learned potential OrbMol-v2. The lowest few of each spin were then relaxed in PBE0-D3(BJ), which also gave the harmonic vibrations. That used x2c-TZVPPall on C and H, and the energies' basis on other atoms.", "energies": "Single points on those structures, each with a search for lower electronic states, in x2c-TZVPPall (quadruple zeta from K on) with added diffuse functions, and with no counterpoise correction. Open shells are unrestricted, and so is a singlet where that lowers it. Each species has the spin that is lowest in ωB97M-V, which is the main method. ωB97M(2) is a double hybrid.", "CCSD(T)": "On restricted Hartree–Fock orbitals, in x2c-TZVPPall, plus MP2's change on going to x2c-QZVPPall with added diffuse functions. Hf to Hg instead have cc-pwCVTZ-PP and cc-pwCVQZ-PP, with core potentials. The valence is correlated, with any shells just under it, and the rest is frozen. It isn't extrapolated to a complete basis.", "thermal_terms": "An ideal gas at 1 bar, of rigid rotors with PBE0-D3(BJ)'s unscaled harmonic vibrations. The entropy of modes under about 100 cm⁻¹ is damped by Grimme's formula. Only one conformer counts, so entropies and free energies of floppy molecules are rough. All the methods share these terms, and the spin–orbit shift.", "charges_and_bond_orders": "Intrinsic charges and spin populations come from the DFT code's own form of intrinsic atomic orbitals, and bond orders are Wiberg–Mayer indices in similar orbitals.", "spin_orbit_coupling": "Only degenerate radicals' first-order lowering is counted, from their PBE0 orbitals, or for a free atom from the DFT code's built-in PBE atom."}, "check_against_measurements": "On 36 measured main-group bond enthalpies (nearly all to H, halogens or alkyls, and none of them to Ga or In), ωB97M-V is off by a mean of 10 kJ/mol (3.1%), and passes the marks that were set beforehand. Its changes between like molecules are 18% off, and 40 of the 40 clear ones have the right sign. The other methods' mean errors are PBE0-D3(BJ) 4.7% on 39, r²SCAN-D4 5.4% on 39, ωB97M(2) 3.3%, CCSD(T) 3.3% on 38. Cases that the two ωB97M functionals were probably fitted to don't count for those.", "check_of_the_search": "Of 139 random reactions that were searched again, with 2.5 times the effort and other random starts, 0 of 263 species and 2 of 32 saddles came out over 4 kJ/mol lower. The largest fall in a barrier was 41 kJ/mol (13%). The reaction enthalpies moved by a mean of 0.1 kJ/mol (0.04%). That leaves out 1 whose repeat hadn't ended.", "products_less_reactants": {"enthalpy_at_298_K_kJ_per_mol": {"ωB97M-V": 277.7, "PBE0-D3(BJ)": 268.8, "r²SCAN-D4": 256.8, "ωB97M(2)": 282.6, "CCSD(T)": 278.6}, "agreement": "The 5 values agree on its sign. They span 26 kJ/mol, or 9% of ωB97M-V's.", "its_parts_kJ_per_mol": {"ωB97M-V electronic energy": 286.3, "spin–orbit shift": 0.0, "PBE0-D3(BJ) zero-point energy": -9.1, "heating to 298 K": 0.4}, "PBE0-D3(BJ)_entropy_at_298_K_J_per_mol_K": 176, "ωB97M-V_Gibbs_energy_at_1_bar_kJ_per_mol": {"298 K": 225, "500 K": 189, "700 K": 153}, "D3(BJ)_dispersion's_part_of_PBE0's_value_kJ_per_mol": 18.9}, "the_broken_bond_in_PBE0-D3(BJ)": {"ligand": "SiMe3", "distances_Å": {"As–Si": 2.368}, "bond_order": 0.92, "relaxed_force_constant_N_per_m": 160, "ligand's_intrinsic_charge_e": 0.11, "ligand's_Bader_charge_e": 0.48, "electronic_energy_to_part_the_unrelaxed_fragments_kJ_per_mol": 278, "their_relaxation_afterwards_kJ_per_mol": {"the rest": -2, "the ligand": 0}}, "ceilings_on_the_rate": {"method": "A rough ceiling, as no path was searched: the equilibrium constant, times the rate at which the two products would rejoin if every collision of hard spheres 5 Å across did so, and at most kT/h. A barrier to rejoining, a change of spin or the need to line up makes the real rate lower, perhaps by powers of ten. It's the forward rate alone, in the high-pressure limit, so a small molecule at a reactor's pressure can be far slower, and a surface far faster. The rates aren't checked against measurements, and an error of 10 kJ/mol changes one 8-fold at 300 °C. The methods share their entropies, whose error can be tenfold too, and isn't in the spread.", "200 °C": {"log10_of_the_rate_per_s": {"ωB97M-V": -11.6, "PBE0-D3(BJ)": -10.6, "r²SCAN-D4": -9.3, "ωB97M(2)": -12.2, "CCSD(T)": -11.7}, "spread_across_methods_in_powers_of_ten": 2.9, "in_ωB97M-V": {"set_by": "the products' parting", "ΔH_kJ_per_mol": 276, "log10_of_the_prefactor_of_exp(−ΔH/RT)_per_s": 18.8}}, "300 °C": {"log10_of_the_rate_per_s": {"ωB97M-V": -6.3, "PBE0-D3(BJ)": -5.5, "r²SCAN-D4": -4.4, "ωB97M(2)": -6.7, "CCSD(T)": -6.4}, "spread_across_methods_in_powers_of_ten": 2.4, "in_ωB97M-V": {"set_by": "the products' parting", "ΔH_kJ_per_mol": 274, "log10_of_the_prefactor_of_exp(−ΔH/RT)_per_s": 18.7}}, "400 °C": {"log10_of_the_rate_per_s": {"ωB97M-V": -2.6, "PBE0-D3(BJ)": -1.9, "r²SCAN-D4": -0.9, "ωB97M(2)": -3.0, "CCSD(T)": -2.6}, "spread_across_methods_in_powers_of_ten": 2.0, "in_ωB97M-V": {"set_by": "the products' parting", "ΔH_kJ_per_mol": 273, "log10_of_the_prefactor_of_exp(−ΔH/RT)_per_s": 18.6}}}, "species": [{"species": "AsMe2(SiMe3)", "name": "dimethyl(trimethylsilyl)arsine", "formula": "C5H15AsSi", "spin": "singlet", "starts_relaxed": {"by the learned potential": 24, "by DFT, until clearly higher": 1}, "in_PBE0-D3(BJ)": {"bonds_to_the_centre": [{"ligand": "Me", "count": 2, "distances_Å": {"As–C": 1.974}, "bond_order": 0.98, "relaxed_force_constant_N_per_m": 237, "ligand's_intrinsic_charge_e": -0.17}, {"ligand": "SiMe3", "count": 1, "distances_Å": {"As–Si": 2.368}, "bond_order": 0.92, "relaxed_force_constant_N_per_m": 160, "ligand's_intrinsic_charge_e": 0.11}], "angles_degrees": {"C–As–C": [97], "C–As–Si": [97]}, "centre's_charge_e": {"intrinsic": 0.23, "Bader": 0.1}, "dipole_moment_D": 1.23, "highest_filled_level_eV": -6.17, "orbital_gap_eV": 5.89, "zero_point_energy_kJ_per_mol": 487.1, "entropy_at_298_K_J_per_mol_K": 470, "strongest_harmonic_infrared_bands_[cm⁻¹,km/mol]": [[847, 172], [856, 120], [872, 36], [1268, 67], [3055, 38]], "atoms_Å": "As 0.000 0.000 0.000; C -0.116 0.601 -1.876; H -0.459 1.633 -1.954; H 0.864 0.509 -2.344; H -0.813 -0.048 -2.407; C -1.772 0.645 0.584; H -1.964 1.668 0.260; H -1.832 0.593 1.671; H -2.534 -0.012 0.166; C 2.994 1.687 0.093; Si 1.270 1.824 0.819; C 1.344 1.673 2.688; C 0.522 3.482 0.354; H 2.972 1.775 -0.995; H 3.640 2.479 0.479; H 3.450 0.727 0.344; H 0.348 1.740 3.130; H 1.954 2.472 3.117; H 1.780 0.717 2.987; H 0.451 3.600 -0.729; H 1.143 4.295 0.738; H -0.479 3.601 0.774"}}, {"species": "AsMe2", "name": "dimethylarsenic", "formula": "C2H6As", "spin": "doublet", "⟨S²⟩_in_ωB97M-V": 0.753, "starts_relaxed": {"by the learned potential": 16, "by DFT, until clearly higher": 1}, "in_PBE0-D3(BJ)": {"bonds_to_the_centre": [{"ligand": "Me", "count": 2, "distances_Å": {"As–C": 1.963}, "bond_order": 1.01, "relaxed_force_constant_N_per_m": 243, "ligand's_intrinsic_charge_e": -0.17}], "angles_degrees": {"C–As–C": [96]}, "centre's_charge_e": {"intrinsic": 0.34, "Bader": 0.58}, "centre's_intrinsic_spin_population": 0.99, "dipole_moment_D": 1.13, "highest_filled_level_eV": -5.79, "orbital_gap_eV": 3.56, "zero_point_energy_kJ_per_mol": 190.6, "entropy_at_298_K_J_per_mol_K": 309, "strongest_harmonic_infrared_bands_[cm⁻¹,km/mol]": [[589, 31], [912, 22], [1459, 19], [3046, 22], [3156, 14]], "atoms_Å": "As 0.000 0.000 0.000; C 1.621 -0.310 -1.063; H 2.457 0.257 -0.650; H 1.878 -1.371 -1.050; H 1.450 0.003 -2.092; C 0.733 -0.680 1.690; H -0.020 -0.608 2.472; H 1.035 -1.723 1.577; H 1.607 -0.094 1.979"}}, {"species": "SiMe3", "name": "trimethylsilyl radical", "formula": "C3H9Si", "smiles": "C[Si](C)C", "spin": "doublet", "⟨S²⟩_in_ωB97M-V": 0.751}], "run_times": ["search over shapes, conformers and spins, with the learned potential OrbMol-v2, 3 runs (9 to 22 atoms): 18 to 133 s each on 4 vCPUs (AMD EPYC, Intel Xeon).", "PBE0-D3(BJ) relaxations and vibrations, in the DFT code (22 atoms): 190 s on 8 vCPUs (AMD EPYC).", "single points in four functionals, with PBE0's charges and bond orders, in the DFT code (22 atoms): 118 s on 8 vCPUs (AMD EPYC).", "PBE0-D3(BJ) relaxations and vibrations, in the DFT code, 2 runs (9 to 13 atoms): 36 to 40 s each on 4 vCPUs (AMD EPYC).", "single points in four functionals, with PBE0's charges and bond orders, in the DFT code, 2 runs (9 to 13 atoms): 38 to 40 s each on 4 vCPUs (AMD EPYC).", "CCSD(T) in a triple-zeta basis, and MP2 in a quadruple-zeta one, in the DFT code (22 atoms): 328 s on 32 vCPUs (AMD EPYC).", "CCSD(T) in a triple-zeta basis, and MP2 in a quadruple-zeta one, in the DFT code (9 atoms): 69 s on 8 vCPUs (AMD EPYC).", "CCSD(T) in a triple-zeta basis, and MP2 in a quadruple-zeta one, in the DFT code (13 atoms): 49 s on 16 vCPUs (AMD EPYC).", "PBE0-D3(BJ) single points of the two unrelaxed fragments, in the DFT code (9 atoms): 9 s on 4 vCPUs (AMD EPYC)."]}